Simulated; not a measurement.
{"formula": "Sc4PdIn12", "space_group": "Im-3m", "property": "electric field gradients and quadrupole couplings", "method": {"name": "r²SCAN", "program": "dft", "known_error": "In our tests on 74 crystals, 83 quadrupole couplings of various elements lay typically 10% from the measured ones, and within 25% four times in five, though small ones can be far off."}, "notes": ["The gradients are for atoms at rest. Vzz is the tensor's principal value of largest size. A coupling is the size of eQVzz/h, for the isotope's tabulated quadrupole moment Q (Stone, IAEA, INDC(NDS)-0833, 2021). A site's number counts its element's sites in the structure's order.", "Spin–orbit coupling is left out, which can move the gradients at and beside In. In our tests it moved some heavy elements' by next to nothing, and Bi's in Bi₂Se₃ by over half."], "caution": "Some of these results are doubtful; see the notes after them.", "values": {"sites": {"Sc": {"Vzz_1e21_V_per_m2": 1.79, "asymmetry": 0.0, "isotope": "45Sc", "quadrupole_coupling_size_MHz": 9.51, "highest_NQR_line_MHz": 2.04}, "Pd": {"Vzz_1e21_V_per_m2": 0.0}, "In1": {"Vzz_1e21_V_per_m2": 8.61, "asymmetry": 0.0, "Vzz_axis": "along ⟨100⟩", "isotope": "115In", "quadrupole_coupling_size_MHz": 161, "highest_NQR_line_MHz": 26.8}, "In2": {"Vzz_1e21_V_per_m2": -1.68, "asymmetry": 0.0, "Vzz_axis": "along ⟨100⟩ (towards a neighbouring Pd)", "isotope": "115In", "quadrupole_coupling_size_MHz": 31.3, "highest_NQR_line_MHz": 5.22}}}, "structure": {"cell": {"a": 9.174}, "sites": [["Sc", "8c", 0.25, 0.25, 0.25], ["Pd", "2a", 0, 0, 0], ["In", "12d", 0.25, 0, 0.5], ["In", "12e", 0.2838, 0, 0]], "relaxed_in": "r²SCAN", "starting_structure": "a guess, made by putting other elements into a known structure and scaling its cell"}, "ground_state": {"method": "r²SCAN", "program": "dft", "energy_above_hull_meV_per_atom": 79, "magnetic_order": "none"}, "notes_on_the_results": {"notes": ["At In2, a coarser mesh of k-points changes the gradient by 12%.", "By Löwdin's projections, In1's p orbital along the axis of Vzz holds 0.60 electrons, and the two across it 0.78 each on average; In2's p orbital along the axis of Vzz holds 0.70 electrons, and the two across it 0.76 each on average. These counts move charge from anions to cations, so they compare only between sites with like neighbours, and to about 0.03 electron. In our tests an imbalance of under 0.2 electron followed the gradient poorly.", "At Sc, a coarser mesh of k-points may change the gradient by up to a quarter, or by 0.04 × 10²¹ V/m² where it is small."]}, "run_times": {"this_property": ["r²SCAN single point with electric field gradients (17 atoms, 8×8×8 k-mesh): 11 s on 16 vCPUs (AMD EPYC).", "r²SCAN single point with electric field gradients (17 atoms, 7×7×7 k-mesh): 39 s on 4 vCPUs (Intel Xeon).", "r²SCAN single point (17 atoms, 7×7×7 k-mesh): 26 s on 4 vCPUs (AMD EPYC).", "Together these used 7.3 vCPU-minutes."]}}